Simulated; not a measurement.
{"formula": "Rb2TeS3", "space_group": "P2_1/c", "property": "orbital make-up of the electronic states", "method": {"name": "r²SCAN+rVV10, with Löwdin's projections of the states", "program": "our DFT code", "known_error": "In our tests on 61 crystals, our DFT code and VASP agreed within 0.05 eV on a centre and 1 point on a share nine times in ten, but another choice of orbitals often changes a share by 10 to 60% of itself, and typically moves a centre by 0.1 eV, or by 0.3 for an early metal's d and 0.7 for a metal's p."}, "notes": ["Our DFT code projects the states on free atoms' orbitals, made orthogonal by Löwdin's method, and our own script averages over energy, so counts and shares are approximate.", "A shell's centre is the mean energy of the middle 80% of its filled states, over all its element's atoms, and its marks are the means around their 10% and 90% points. Its count includes its share of the bonds, so a formally empty shell has one too.", "Energies are from the valence-band top, and states are counted down to −17 eV. A shell may have gaps between its marks, so its centre is a mean and needn't be a level. Weight in a distant band can pull a mark far out, and the centre too.", "The shares of the highest filled and the lowest empty state are means over any states that are degenerate with them. Those within 0.3 eV can differ, since a flatter band nearby can outweigh that state.", "The rest of the states lies in shells that aren't named, such as most elements' outer s, or in no orbital, as between the atoms. Most metals' empty p shells aren't projected on, so their neighbours' counts and shares take in part of that weight.", "These states are calculated without spin–orbit coupling, which would split Rb 4p and Te 5p.", "The remaining notes are on the crystal's structure and ground state.", "The gap in r²SCAN+rVV10 is typically 20 to 30% too narrow, by our tests."], "values": {"filled_shells": {"Rb 4p": {"electrons_per_atom": 6.0, "centre_eV": -9.71, "lower_mark_eV": -9.9, "upper_mark_eV": -9.5}, "Te 5s": {"electrons_per_atom": 1.8, "centre_eV": -11.37, "lower_mark_eV": -14.1, "upper_mark_eV": -5.2}, "Te 5p": {"electrons_per_atom": 3.2, "centre_eV": null, "lower_mark_eV": null, "upper_mark_eV": -2.3}, "S 3p": {"electrons_per_atom": 4.9, "centre_eV": -1.18, "lower_mark_eV": -4.1, "upper_mark_eV": -0.2}}, "shares_within_0.3_eV_of_the_valence_band_top_percent": {"S 3p": 90, "Te 5p": 4, "Te 5s": 3, "the rest": 3}, "shares_within_0.3_eV_of_the_conduction_band_bottom_percent": {"S 3p": 43, "Te 5p": 30, "Te 5s": 8, "the rest": 19}, "shares_of_the_highest_filled_state_percent": {"S 3p": 87, "Te 5p": 5, "Te 5s": 5, "the rest": 3}, "shares_of_the_lowest_empty_state_percent": {"S 3p": 42, "Te 5p": 29, "Te 5s": 8, "the rest": 21}}, "structure": {"cell": {"a": 6.601, "b": 13.652, "c": 9.289, "beta": 92.13}, "sites": [["Rb", "4e", 0.2321, 0.2584, 0.107], ["Rb", "4e", 0.2585, 0.5849, 0.1331], ["Te", "4e", 0.1993, 0.5739, 0.6745], ["S", "4e", 0.153, 0.0835, 0.8693], ["S", "4e", 0.2391, 0.0614, 0.333], ["S", "4e", 0.2637, 0.7093, 0.8286]], "relaxed_in": "r²SCAN+rVV10", "starting_structure": "a calculated one from the Open Quantum Materials Database"}, "ground_state": {"method": "r²SCAN+rVV10", "program": "our DFT code", "energy_above_hull_meV_per_atom": 11, "magnetic_order": "none"}, "notes_on_the_results": {"notes": ["Part of Te 5p lies far down, among the s bands, which pull its lower mark down to −11.4 eV, and can pull its centre too, which comes out at −4.29 eV, so neither is given as a value.", "The highest energy at which Rb 4p holds most of the states is −9.43 eV, and the next band begins 0.80 eV above that.", "The remaining notes are on the crystal's structure and ground state.", "The crystal lies 11 meV per atom above another structure of this formula, one built by analogy with a form of Cs₂TeS₃, in space group P2_1/c too but with its atoms arranged differently."]}, "run_times": {"this_property": ["Our DFT code, r²SCAN+rVV10 single point with density of states (24 atoms, 36 k-points, 216-point k-mesh for the density of states): 2.1 min on 16 vCPUs (Intel Xeon)."]}}